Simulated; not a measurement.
{"formula": "Na2ErWO4(PO4)", "space_group": "Ibca", "property": "orbital make-up of the electronic states", "method": {"name": "r²SCAN, with Löwdin's projections of the states", "program": "our DFT code", "known_error": "In our tests on 61 crystals, our DFT code and VASP agreed within 0.05 eV on a centre and 1 point on a share nine times in ten, but another choice of orbitals often changes a share by 10 to 60% of itself, and typically moves a centre by 0.1 eV, or by 0.3 for an early metal's d and 0.7 for a metal's p."}, "notes": ["Our DFT code projects the states on free atoms' orbitals, made orthogonal by Löwdin's method, and our own script averages over energy, so counts and shares are approximate.", "A shell's centre is the mean energy of the middle 80% of its filled states, over all its element's atoms, and its marks are the means around their 10% and 90% points. Its count includes its share of the bonds, so a formally empty shell has one too.", "What a shell has below the lowest energy that is counted, as in the 2s bands of N, O and F, is left out, so its count can be short.", "Energies are from the valence-band top, and states are counted down to −12 eV. A shell may have gaps between its marks, so its centre is a mean and needn't be a level. Weight in a distant band can pull a mark far out, and the centre too.", "The shares of the highest filled and the lowest empty state are means over any states that are degenerate with them. Those within 0.3 eV can differ, since a flatter band nearby can outweigh that state.", "The rest of the states lies in shells that aren't named, such as most elements' outer s, or in no orbital, as between the atoms. Most metals' empty p shells aren't projected on, so their neighbours' counts and shares take in part of that weight.", "The d shell of Er is wide enough to take in part of the neighbours' states, so its weight in the filled states can be too high.", "These states are calculated without spin–orbit coupling, which would split W 5d.", "The remaining notes are on the crystal's structure and ground state.", "Er is calculated as trivalent, with its 4f electrons held in the core, so their moment and levels are left out. Its PAW file is pslibrary's, regenerated with an added f projector that was set by agreement with VASP.", "The gap in r²SCAN is usually too narrow, but the 4f levels that are left out, above all Pr's and Tb's, can really lie inside a wide gap, and make the real one narrower still.", "The ground state's values with spin–orbit coupling are our DFT code's without it, plus the changes that VASP finds in r²SCAN, since our DFT code can't add it with our PAW files that hold 4f electrons in the core."], "structure": {"cell": {"a": 6.818, "b": 12.01, "c": 17.979}, "sites": [["Na", "16f", 0.0056, 0.055, 0.1543], ["Er", "8d", 0.25, 0.321, 0], ["W", "8e", 0, 0.25, 0.323], ["P", "8d", 0.25, 0.068, 0], ["O", "16f", 0.0402, 0.1292, 0.769], ["O", "16f", 0.0737, 0.1481, 0.0066], ["O", "16f", 0.2127, 0.2269, 0.3795], ["O", "16f", 0.2405, 0.0083, 0.5683]], "relaxed_in": "r²SCAN", "starting_structure": "a calculated one from the Materials Project"}, "values": {"filled_shells": {"Er 5d": {"electrons_per_atom": 1.2, "centre_eV": -2.97, "lower_mark_eV": -5.5, "upper_mark_eV": -0.8}, "W 5d": {"electrons_per_atom": 3.2, "centre_eV": -3.18, "lower_mark_eV": -3.7, "upper_mark_eV": -2.5}, "P 3p": {"electrons_per_atom": 1.0, "centre_eV": -4.65, "lower_mark_eV": -5.3, "upper_mark_eV": -3.0}, "O 2p": {"electrons_per_atom": 4.9, "centre_eV": -1.9, "lower_mark_eV": -4.5, "upper_mark_eV": -0.2}}, "shares_within_0.3_eV_of_the_valence_band_top_percent": {"O 2p": 98, "the rest": 1}, "shares_within_0.3_eV_of_the_conduction_band_bottom_percent": {"W 5d": 56, "O 2p": 30, "Er 5d": 3, "the rest": 11}, "shares_of_the_highest_filled_state_percent": {"O 2p": 98, "Er 5d": 1, "the rest": 1}, "shares_of_the_lowest_empty_state_percent": {"W 5d": 54, "O 2p": 26, "Er 5d": 3, "the rest": 17}}, "ground_state": {"method": "r²SCAN", "program": "our DFT code", "energy_above_hull_meV_per_atom": 23, "magnetic_order_without_4f_moments": "none"}, "run_times": {"this_property": ["Our DFT code, r²SCAN single point with density of states (52 atoms, 5×5×5 k-mesh, 10×10×10 k-mesh for the density of states): 8.1 min on 16 vCPUs (AMD EPYC)."]}}